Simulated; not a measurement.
{"formula": "C7H6N4Zn", "space_group": "C2/c", "property": "point defect", "of": {"defect": "C vacancy", "site": ["C", "4e", 0, 0.7179, 0.25]}, "method": {"name": "r²SCAN+rVV10 supercell at one k-point, searched from several starting structures in PBEsol, corrected for its size, and set against HSE06's band edges", "program": "VASP 6.6.1, with our DFT code for the band edges and the permittivity, and pydefect 0.10.1 for the correction"}, "notes": ["Only the nearest neighbours are listed, so longer bonds may be left out.", "The remaining notes are on the crystal's structure and ground state.", "The gap in r²SCAN+rVV10 is typically 20 to 30% too narrow, by our tests."], "caution": "Some of these results are doubtful; see the notes after them.", "structure": {"cell": {"a": 9.575, "b": 14.187, "c": 7.054, "beta": 118.6}, "sites": [["Zn", "4e", 0, 0.0217, 0.25], ["C", "4e", 0, 0.7179, 0.25], ["C", "8f", 0.1469, 0.3407, 0.8223], ["C", "8f", 0.2166, 0.4009, 0.9999], ["C", "8f", 0.2445, 0.3495, 0.7278], ["N", "8f", 0.1353, 0.0904, 0.1579], ["N", "8f", 0.1538, 0.0582, 0.9901], ["H", "8f", 0.0128, 0.2358, 0.8813], ["H", "8f", 0.1804, 0.4171, 0.12], ["H", "8f", 0.2337, 0.317, 0.5827]], "relaxed_in": "r²SCAN+rVV10", "starting_structure": "a measured one from the Crystallography Open Database"}, "values": {"stable_charges": null, "transition_levels": null, "formation_energy_with_fermi_level_at_valence_band_top_eV": null, "formation_energy_with_fermi_level_in_mid_gap_eV": null}, "ground_state": {"method": "r²SCAN+rVV10", "program": "our DFT code", "energy_above_hull_meV_per_atom": 208, "magnetic_order": "none"}, "notes_on_the_results": {"notes": ["Charges from +2 to −2 were calculated, in a supercell of 72 atoms whose images lie 9.5 Å apart. There, at one mean-value k-point, away from Γ, VASP relaxed 17 defect structures with PBEsol, and then, with r²SCAN+rVV10, the best at each charge that the defect held. A relaxation stops, often at its first step in the second functional, once it is predicted to gain under 4 meV more in the first or 8 meV in the second, and that gain is counted. One that runs out of steps may have up to 50 meV left. The size correction (after Kumagai and Oba) uses a static permittivity of 2.8 to 3.2 by axis. Of two sites it is on the one that is lowest at a charge of 0, by 2.07 eV in PBEsol. Its other charges were started only there, and on another site its levels may differ. Of the four sites that C has, only three were calculated.", "The band edges are HSE06's, by our DFT code, 5.2 eV apart. Aligned by the mean electrostatic potential, HSE06's valence-band top lies 0.42 eV below r²SCAN+rVV10's, and its conduction-band bottom 0.42 eV above r²SCAN+rVV10's, whose gap is 4.35 eV with the supercell's settings. Unless it is said below, a deep level stays put while those edges move, so its depth changes by that edge's shift.", "The defect's levels aren't settled, since at a charge of −2 the whole cell rearranged. Started from the same rearrangement, the perfect supercell gains nothing that matters in PBEsol, so the rearrangement is the defect's own, and reaches too far for this cell.", "The study goes on without counting those runs of the defect, so none of the numbers below is settled. That leaves no calculated state at a charge of −2, though one there may be stable. It may lie far lower, so any formation energy below may be far too high, and any charge beyond those that were calculated is a guess. The states that are counted give no level in the gap.", "At a charge of 0, one H atom nearby moves 1.0 Å, and then has 1 C at 1.08 Å, while 4 other H atoms move 0.5 to 1.0 Å, and 4 atoms have between them formed 2 C–H bonds of 1.08 Å.", "Formation energy, not settled: 0.30 eV with the Fermi level in mid-gap (0.30 eV at the valence-band top and 0.30 eV at the conduction-band bottom), with a chemical potential, counted from the element at 0 K, of 0.00 eV for C, in equilibrium with elemental C and solid C₃H₆N₆. By these energies the crystal can't form from H₂ and N₂ at 1000 K and 1 bar (−0.71 eV for H and −1.03 eV for N), so, of the growths that its competing phases allow, the one that needs the least of those gases is taken, whether or not it is the best. These energies put the crystal 208 meV per atom above its competing phases of other formulas, so it is taken as level with them, which narrows the chemical potentials' range or fixes them.", "At a charge of −2 at least one starting structure didn't settle, or rearranged the whole cell, and is left out. It didn't settle on every site, so a lower one may have been missed.", "These further numbers aren't settled. A state at a charge of −2 isn't counted, since the whole cell rearranged. If it is counted, then by r²SCAN+rVV10's own states, at +2, +1, 0 and −2, the uncounted state at a charge of −2 misses being stable by 3.28 eV."], "on_the_method": {"known_error": "This sort of defect wasn't checked systematically, but donors' levels deeper than 0.1 eV were 0.4 eV from measured ones on average, and anion vacancies' 0.6 eV; formation energies were 0.5 eV off for Schottky and Frenkel pairs, nearly all in halides, and a like calculation of neutral oxygen vacancies was 0.8 eV off."}}, "run_times": {"this_property": ["Our DFT code, r²SCAN single point (36 atoms, 24 k-points): 14 s on 4 vCPUs (AMD EPYC).", "Our DFT code, r²SCAN single point (36 atoms, 96 k-points): 9 s on 16 vCPUs (AMD EPYC).", "Our DFT code, r²SCAN single point with band energies, 2 runs (36 atoms, 24 k-points): 8 s (bands at 28 k-points) and 24 s (bands at 66 k-points) on 16 vCPUs.", "Our DFT code, HSE06 single point with band energies (36 atoms, 16 k-points, bands at 1 k-point): 1.8 min on 16 vCPUs (Intel Xeon).", "Our DFT code, r²SCAN single point with band energies (36 atoms, 54 k-points, bands at 4 k-points): 10 s on 16 vCPUs (Intel Xeon).", "Our DFT code, r²SCAN DFPT Γ-point phonons, permittivity and Born charges with their ground state (36 atoms, 24 k-points, further k-points of its own for the field's response): 1.8 min on 16 vCPUs (Intel Xeon).", "pydefect, finite-size charge corrections, 18 runs: 2 to 4 s each on 4 vCPUs, summing to 44 s.", "Its runs, timed or not, include those on the perfect crystal, and any on an element, but not those behind its hull of competing phases."]}}